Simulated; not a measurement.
{"property": "capture of carriers at a defect's level", "host": "α-Al₂O₃", "formula": "Al2O3", "space_group": "R-3c", "defect": "Ca on a site of Al next to Ge on a site of Al", "symbol": "Ca_Al–Ge_Al", "level": "(0/-1)", "series": ["Capture at the levels of Ca_Al–Ge_Al in α-Al₂O₃", "Capture at the (0/-1) level of Ca_Al in α-Al₂O₃, alone and with a neighbouring defect", "Capture at the (0/-1) level of Ge_Al in α-Al₂O₃, alone and with a neighbouring defect"], "method": "Every value is calculated by DFT, and not measured, in our plane-wave PAW DFT code. Each is under its method's name: the screened hybrid HSE06; DD-r²SCAN, which is r²SCAN with a share of 1/ε∞ = 0.322 of unscreened exact exchange; the middle-range hybrid HISS; or plain r²SCAN, whose gap is too narrow. The cell has 190 sites, on r²SCAN's lattice, with one mean-value k-point and smooth cutoffs centred on 510 eV (HSE06 and HISS) and 540 eV (DD-r²SCAN and r²SCAN). Each charge's start came from a search of many sites, shapes and spins in r²SCAN and HSE06, on an earlier build. HSE06 relaxed those starts. To find two states that a downhill path joins, one charge's structure is then given the other charge and relaxed. Each method relaxed both states at those spins, and followed each along the line through the minima, with closed shells kept unpolarised. Lower electronic states were searched for at both minima's structures, and not at the other points. The points take a looser SCF tolerance than the default, which moved a test's energy by under 0.2 meV. Where the carrier leaves its orbital on the defect, the difference of the two curves is extended as a straight line. Levels have Kumagai and Oba's correction (Phys. Rev. B 89, 195205), and count from that method's own band edges. The ions beyond the cell are added, as a second vibration that a point charge displaces, to the relaxation energies, Huang–Rhys factors, light, barriers and cross-sections. Cross-sections follow Alkauskas, Yan and Van de Walle (Phys. Rev. B 90, 075202), on each method's anharmonic curves. All take HSE06's electron–phonon coupling with the bands within 26 meV of the edge, uncorrected for the cell's charge, and a point charge's Sommerfeld factor at HSE06's harmonic mean mass. That analysis is by our own code. There is no spin–orbit coupling, dispersion term, vibrational entropy or narrowing of the gap by vibrations.", "lab_check": {"result": "This kind missed most of the marks that were set before it was compared with measurements. Only its levels passed. The figures are HSE06's, mostly for Si, Ge and GaN, and no gate oxide or silicon nitride was checked.", "levels": "Passed in HSE06 and DD-r²SCAN, and missed in the other two. 55 of 57 were found, and missed by 0.13 eV on average (10% of the gap), and by up to 0.67. DD-r²SCAN's missed by 0.13, HISS's by 0.18 and r²SCAN's by 0.28. Differences within a host missed by 0.14 eV, which is 90% of their mean size, though those over 0.2 eV had the right sign in 93% of pairs. The only three in oxides (Ga₂O₃ and ZnO) were all about 0.4 eV too shallow (34 to 71% of their depth). HSE06's gaps of GaN and AlN are 8% too narrow, and the other hybrids' 5 to 16% too wide. Oxides' gaps may be further off.", "relaxation_energies": "Missed. 20 were too large by 0.17 eV on average (53% of the measured mean), as an offset and not a factor, and the other hybrids' were larger still. In GaN about 0.07 eV of that comes from how the measured ones are defined. Changes within a host were good to 28%, and those over 0.1 eV had the right sign in 96% of pairs. Ten phonon energies were 37% too low, largely as they leave out the ions beyond the cell.", "light": "Missed. All 16 energies were too low, by 0.45 eV on average (17%; DD-r²SCAN's missed by 12% and HISS's by 11%) and by up to 1.3 in ZnO, though changes over 0.2 eV within a host all had the right sign. Ten widths in GaN were within 11% on average, but their order was unreliable.", "cross_sections": "Missed badly. 30 of 44 got a value. The 16 that release under three times their relaxation energy were off by a median factor of 10, and by up to 10⁵. The other 14 were off by a median factor of about 6,000, and by up to 10¹⁰ or more, nearly all too low, as were all 7 at attractive centres.", "barriers": "Missed. The cross-sections' own had a value for only 11, which missed by 0.02 eV on average, or as much as their size. Of the 16 classical barriers on the curves, 8 were under 0.1 eV, and the rest were 0.12 to 2.3 eV. So a high barrier or a small cross-section here doesn't show that the real capture is slow."}, "known_error": "A random sample, of 69 levels of 25 defects, was repeated in HSE06 in a cell about twice as large, at one k-point. In gaps over 2 eV the levels moved by 0.3% of the gap on average, the relaxation energies by 1.5% of their mean and the barriers by 5% of theirs. In narrower gaps those were 1.3%, 7% and 27%, the last mostly in a few cases. Cross-sections typically moved under twofold, but at worst by over 10⁵ (in Ge). By the later, fuller set of those repeats, about one in nine distances between the minima, and one in seven Huang–Rhys factors, moved by 10% or more. Searching 26 crossings in all coordinates changed their barriers by about 20% of their mean, and lowered 5 by over 0.1 eV. In a small cell, VASP's HSE06 repeated 172 sums of the two relaxation energies to 0.3% of their mean in the wider gaps, and to 0.5% in the narrower. In one more it ended in another electronic state, and was 55% higher. A barrier that rests on an extended curve is rough. Searching 61 defects again, with three times the random moves, found a lower state at 7 of their 183 stable charges (4%).", "definitions": "Q is the mass-weighted distance along the straight line from the higher charge's minimum (x = 0) to the lower's (x = 1). A charge's relaxation energy is its energy at the other's structure above its own minimum. Its phonon energy is from the cell's curvature along Q about that minimum, and its Huang–Rhys factor counts the phonons in its relaxation. A barrier on the curves is the least classical energy at which the two states meet, with the carrier at its band's edge. Tunnelling or a crossing off the line can make a real activation energy far lower, and a repulsive centre's field adds to it. Marcus's is (released − λ)²/4λ, for the mean relaxation energy λ, where the two are within twofold. A capture is inverted if it releases more than the final charge's relaxation energy. Light's energies are vertical ones, between the level and that band's edge. They're given where they lie in the gap and both charges keep the carrier on the defect, and don't show that it glows. A width is at half height, for a Gaussian. It takes one vibration along the line for all those in the cell, and so is narrower than they would give wherever soft and stiff ones both take part. A cross-section is for direct capture by many phonons alone, into one final structure, and is the coefficient over √(3kT/m), with the density-of-states mass. It leaves out capture through excited or hydrogen-like states, other vibrations, Auger capture and light, so a real one can be far larger. The carrier is taken to be in its band, though many oxides trap holes by themselves. A host's atom between the sites, with an empty site beside it, has sometimes just swung aside by about 1 Å, with its bonds whole. A small v is a vacancy.", "notes_with_values_in_HSE06_unless_they_name_another_method": ["Some of these results are doubtful; see the notes after them."], "band_gap_eV": {"HSE06": 8.11, "DD-r²SCAN": 10.15, "HISS": 9.45, "r²SCAN": 7.15}, "level_above_valence_band_eV": {"HSE06": 6.51, "DD-r²SCAN": 7.72, "HISS": 7.31, "r²SCAN": 5.66}, "distance_between_the_minima_u½Å": {"HSE06": 1.8, "DD-r²SCAN": 1.89, "HISS": 1.84, "r²SCAN": 1.82}, "longest_move_of_an_atom_Å": {"HSE06": 0.2, "DD-r²SCAN": 0.22, "HISS": 0.21, "r²SCAN": 0.2}, "part_of_each_relaxation_energy_from_ions_beyond_the_cell_eV": 0.39, "states": [{"charge": 0, "net_spin_μB": 0, "structure_in_HSE06": "One Ca lies 0.34 Å from a 6-fold site of Al, with 6 O at 2.06 to 2.33 Å. One Ge lies on a 6-fold site of Al, with 6 O at 1.88 to 1.91 Å. Those two atoms are 2.90 Å apart.", "relaxation_energy_eV": {"HSE06": 2.03, "DD-r²SCAN": 2.27, "HISS": 2.25, "r²SCAN": 1.98}, "phonon_energy_meV": {"HSE06": 70, "DD-r²SCAN": 72, "HISS": 73, "r²SCAN": 68}, "Huang_Rhys_factor": {"HSE06": 27.0, "DD-r²SCAN": 30.0, "HISS": 29.0, "r²SCAN": 27.0}}, {"charge": -1, "net_spin_μB": 1, "structure_in_HSE06": "One Ca lies on a 6-fold site of Al, with 6 O at 2.07 to 2.29 Å. One Ge lies on a 6-fold site of Al, with 6 O at 2.02 to 2.05 Å. Those two atoms are 2.88 Å apart.", "relaxation_is_a_rough_one_from_an_extended_curve_in": "HSE06 and r²SCAN", "relaxation_energy_eV": {"HSE06": 2.0, "DD-r²SCAN": 2.24, "HISS": 2.24, "r²SCAN": 1.92}, "phonon_energy_meV": {"HSE06": 65, "DD-r²SCAN": 66, "HISS": 67, "r²SCAN": 63}, "Huang_Rhys_factor": {"HSE06": 29.0, "DD-r²SCAN": 31.0, "HISS": 31.0, "r²SCAN": 28.0}}], "electron_capture": {"reaction": "Ca_Al–Ge_Al(0) + e⁻ → Ca_Al–Ge_Al(-1)", "centre": "neutral", "energy_released_eV": {"HSE06": 1.6, "DD-r²SCAN": 2.43, "HISS": 2.13, "r²SCAN": 1.49}, "barrier_rests_on_an_extended_curve_in": "HSE06, DD-r²SCAN and r²SCAN", "barrier_on_the_curves_eV": {"HSE06": 0.02, "DD-r²SCAN": 0.01, "HISS": 0.0, "r²SCAN": 0.03}, "Marcus's_barrier_eV": {"HSE06": 0.02, "DD-r²SCAN": 0.0, "HISS": 0.0, "r²SCAN": 0.03}, "emitted_light_eV": {"DD-r²SCAN": 0.19}, "absorbed_light_that_frees_the_carrier_eV": {"HSE06": 3.64, "DD-r²SCAN": 4.69, "HISS": 4.38, "r²SCAN": 3.47}, "doubts_on_the_cross_section": "A value over 1.1e-13 cm² passes what s-wave scattering allows at 300 K, so it only shows that the capture is very fast.", "direct_multiphonon_cross_section_at_300_K_cm²": {"HSE06": 6.8e-14, "DD-r²SCAN": 1.3e-13, "HISS": 1.3e-13, "r²SCAN": 6.2e-14}, "its_range_among_the_hybrids_in_decades": 0.3, "in_HSE06": {"coupling_eV_per_u½Å": 0.22, "coupling_taken_at": "Ca_Al–Ge_Al(-1)", "Sommerfeld_factor_at_300_K": 1.0, "coefficient_at_300_K_cm³_per_s": 1.3e-06, "cross_section_cm²": {"150 K": 9.8e-14, "450 K": 5.4e-14}, "its_activation_energy_near_300_K_eV": -0.01}}, "hole_capture": {"reaction": "Ca_Al–Ge_Al(-1) + h⁺ → Ca_Al–Ge_Al(0)", "centre": "attractive", "energy_released_eV": {"HSE06": 6.51, "DD-r²SCAN": 7.72, "HISS": 7.31, "r²SCAN": 5.66}, "barrier_on_the_curves_eV": {"HSE06": "over 2.5", "DD-r²SCAN": "over 2.5", "HISS": "over 2.5"}, "Marcus's_barrier_eV": {"HSE06": 2.5, "DD-r²SCAN": "over 2.5", "HISS": "over 2.5", "r²SCAN": 1.77}, "emitted_light_eV": {"HSE06": 4.48, "DD-r²SCAN": 5.46, "HISS": 5.07, "r²SCAN": 3.68}, "its_width_at_0_K_eV": {"HSE06": 0.87, "DD-r²SCAN": 0.91, "HISS": 0.91, "r²SCAN": 0.85}, "absorbed_light_that_frees_the_carrier_eV": {"DD-r²SCAN": 9.96}, "doubts_on_the_cross_section": "In HSE06 the capture releases over three times its relaxation energy, where one vibration gives far too little, and other routes usually take over. An attractive centre often captures much faster through its hydrogen-like states.", "direct_multiphonon_cross_section_at_300_K_cm²": {"HSE06": "under 1e-24", "DD-r²SCAN": "under 1e-24", "HISS": "under 1e-24", "r²SCAN": "under 1e-24"}, "in_HSE06": {"coupling_eV_per_u½Å": 0.065, "coupling_taken_at": "Ca_Al–Ge_Al(-1)", "Sommerfeld_factor_at_300_K": 15.0}}, "agreement_between_methods": {"the_level_lies": {"in the gap's upper half": "HSE06, DD-r²SCAN, HISS and r²SCAN"}, "the_lower_barrier_on_the_curves_is": {"the electron's": "HSE06, DD-r²SCAN, HISS and r²SCAN"}, "the_electron's_capture_is": {"not inverted": "HSE06, HISS and r²SCAN", "inverted": "DD-r²SCAN"}, "the_hole's_capture_is": {"inverted": "HSE06, DD-r²SCAN, HISS and r²SCAN"}, "range_of_λ_among_the_hybrids_as_percent_of_its_mean": 11}, "atoms_in_HSE06": {"orbital_that_takes_the_carrier": "By Löwdin's projections at x = 0.5 and one k-point, which can make like atoms differ, it has 45% on Ge1 (mostly s), 9% on O2 (mostly p), 9% on O3 (mostly p), 9% on O1 (mostly p), 5% on O6 (mostly p) and 5% on O5 (mostly p), and 2% on the half of the atoms that is furthest from the defect.", "bonds_and_near_distances_that_change_most_Å_from_0_to_-1": ["O2–Ge1 1.883 → 2.047", "O3–Ge1 1.883 → 2.046", "O1–Ge1 1.883 → 2.046", "O2–Al1 2.003 → 1.892", "O3–Al2 2.003 → 1.892", "Al3–O1 2.003 → 1.893"], "columns": "atom | place at x = 0, in Å from the defect's middle | move to x = 1, in Å | moments at x = 0 and 1, in μB | Bader charges likewise", "nearest_atoms": ["Ca1 | 0.00 0.00 1.45 | 0.00 0.00 -0.07 | 0.00 0.00 | 1.54 1.53", "Ge1 | 0.00 0.00 -1.45 | 0.00 0.00 -0.04 | 0.00 0.37 | 2.59 1.95", "O1 | -0.91 1.36 -2.38 | -0.12 0.15 -0.03 | 0.00 0.11 | -1.59 -1.62", "O2 | -0.73 -1.47 -2.38 | -0.07 -0.18 -0.03 | 0.00 0.11 | -1.59 -1.62", "O3 | 1.64 0.10 -2.38 | 0.19 0.02 -0.03 | 0.00 0.11 | -1.59 -1.62", "O4 | 0.78 -1.31 -0.30 | 0.03 -0.06 0.04 | 0.00 0.06 | -1.57 -1.58", "O5 | -1.53 -0.02 -0.30 | -0.07 0.01 0.04 | 0.00 0.06 | -1.57 -1.58", "O6 | 0.74 1.33 -0.30 | 0.04 0.05 0.04 | 0.00 0.06 | -1.57 -1.58", "O7 | -0.88 1.78 2.00 | 0.01 -0.01 0.01 | 0.00 0.00 | -1.68 -1.68", "O8 | 1.98 -0.13 2.00 | -0.01 -0.01 0.01 | 0.00 0.00 | -1.68 -1.68", "O9 | -1.10 -1.66 2.00 | 0.00 0.01 0.01 | 0.00 0.00 | -1.68 -1.68", "Al1 | 0.01 -2.76 -3.72 | -0.02 -0.01 0.01 | 0.00 0.01 | 2.59 2.59", "Al2 | 2.38 1.39 -3.72 | 0.02 -0.01 0.01 | 0.00 0.01 | 2.59 2.59", "Al3 | -2.40 1.37 -3.72 | 0.00 0.03 0.01 | 0.00 0.01 | 2.59 2.59"]}, "curves_in_HSE06": {"columns": "x | Q in u½Å | the cell's energy in eV above its own minimum, of Ca_Al–Ge_Al(0) | of Ca_Al–Ge_Al(-1). Brackets mark a point that the curve leaves out, as one charge's electrons are changing their state there or before it, and a dash one that wasn't obtained.", "points": ["-1.08 | -1.95 | 2.620 | –", "-0.81 | -1.46 | 1.417 | –", "-0.55 | -0.98 | 0.615 | (2.641)", "-0.28 | -0.50 | 0.154 | (2.100)", "0.00 | 0.00 | 0.000 | (1.532)", "0.25 | 0.45 | 0.113 | 0.915", "0.50 | 0.90 | 0.438 | 0.411", "0.75 | 1.35 | 0.953 | 0.102", "1.00 | 1.80 | 1.637 | 0.000", "1.29 | 2.32 | 2.626 | 0.135", "1.62 | 2.90 | 3.940 | 0.591", "1.96 | 3.52 | 5.524 | 1.387", "2.33 | 4.18 | 7.433 | 2.584"]}, "host_crystal": {"primitive_cell_Å": ["-4.7596 0.0000 0.0000", "2.3798 -4.1219 0.0000", "-2.3798 1.3740 4.3321"], "supercell_matrix": [[-2, -3, -1], [0, 2, -1], [3, 0, -1]], "nearest_image_Å": 12.7, "means_over_directions_in_r²SCAN": {"optical_permittivity": 3.1, "static_permittivity": 10.1, "mean_longitudinal_optical_phonon_meV": 108}, "masses_of_one_band_and_valley_in_HSE06": {"electron": {"density_of_states": 0.38, "harmonic_mean": 0.38}, "hole": {"density_of_states": 2.1, "harmonic_mean": 0.9}}}, "notes_on_the_results": {"notes_with_values_in_HSE06_unless_they_name_another_method": ["Ca_Al–Ge_Al(-1) is never the lowest charge (a negative U), by at least 0.44 eV: 0 and -2 are equal at 6.07 eV from the valence band's edge."]}, "run_times": ["HSE06 relaxation and search for lower electronic states in our DFT code, 3 runs (190 atoms): 21 to 22 s each on one H100.", "HSE06 in our DFT code: both charges' relaxations, the points of both curves, and the searches for lower electronic states (190 atoms): 141 s on one H100.", "HSE06 relaxation of the perfect supercell, and band edges in the primitive cell, in our DFT code (190 atoms): 22 s on one H200.", "HSE06 electron–phonon couplings with the band edges in our DFT code (190 atoms): 108 s on one H100.", "DD-r²SCAN in our DFT code: both charges' relaxations, the points of both curves, and the searches for lower electronic states (190 atoms): 177 s on one H100.", "DD-r²SCAN relaxation of the perfect supercell, and band edges in the primitive cell, in our DFT code (190 atoms): 14 s on one H200.", "HISS in our DFT code: both charges' relaxations, the points of both curves, and the searches for lower electronic states (190 atoms): 197 s on one H100.", "HISS relaxation of the perfect supercell, and band edges in the primitive cell, in our DFT code (190 atoms): 28 s on one H200.", "r²SCAN in our DFT code: both charges' relaxations, the points of both curves, and the searches for lower electronic states (190 atoms): 530 s on 32 vCPUs (Intel Xeon 6975P-C).", "r²SCAN relaxation of the perfect supercell, and band edges in the primitive cell, in our DFT code (190 atoms): 12 s on 32 vCPUs (AMD EPYC)."]}